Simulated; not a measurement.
{"material": "amorphous B₀.₆Zn₀.₄O₀.₇₉N₀.₃₄ on Si", "family": "amorphous insulators on silicon, germanium and other cubic channels", "design": {"channel": "Si", "host": "B", "guest": "Zn", "share": 0.4, "nitrogen": 0.3}, "what": "one periodic stack of amorphous B₀.₆Zn₀.₄O₀.₇₉N₀.₃₄ and Si(001), with two interfaces", "formula": "Zn30B45N29O70Si88", "method": "A stack is periodic, with two abrupt interfaces on Si(001), and has no native oxide, interlayer, hydrogen or fixed charge. The insulator has just enough extra anions to take the electrons of the faces' cut bonds. The insulator was melted and quenched between the faces by the learned potential PET-MAD, with every mass set to 25 u, under restraints that keep the channel whole, its back bonds free of anions, the anions apart and the film unpolarised. Then r²SCAN relaxed it for up to about eight steps at one k-point, with the channel's inner planes held, and lined up the two sides by the potentials at their atoms. The insulator's edges are medians over 6 cells of the glass alone, which PET-MAD quenched and r²SCAN relaxed. They are from PBE0 with 1/ε∞ of exact exchange, in one snapshot of PET-MAD's zero-point and 300 K vibrations. The channel's edges are HSE06's at r²SCAN's lattice, with the valence edge raised as spin–orbit coupling raises r²SCAN's. The code is our DFT code, but for the channel's lattice and spin–orbit shift and the glass's ε∞, which are VASP's.", "check_against_measurements": {"summary": "This method failed its check, against internal photoemission from one group on 12 channels and photoemission from seven groups on silicon. Between channels, a change in the insulator's conduction edge over the channel's valence edge was 0.68 eV off (root mean square), where 0.5 was allowed and predicting no change gives 0.70. A change of insulator was 0.69 eV off for electrons, against 0.64, and 0.87 for holes, against 0.92. Without silica, both were about twice as far off as predicting no change. Against internal photoemission, the conduction edges of insulators other than silica lay 0.5 eV too low on silicon, on average, and 0.5 eV too high on germanium. Barriers for holes were 0.7 eV too high on average, and Al₂O₃'s and HfO₂'s on silicon 0.9 to 2.3 eV too high. Nine of the alloy channels weren't compared, SiGe among them. The channel's gap, which the barrier for electrons subtracts, is unchecked, as are the density, the permittivity and the bonds.", "properties": {}}, "caveats": ["The potential feels no long-range field, and it sets where the ions near the interface end up, and so the interface's dipole. Melting eight pairs again in r²SCAN moved their mean barriers by up to 0.7 eV, and the standard errors leave that out.", "A stack has a gap if r²SCAN gives it over 0.3 eV at its one k-point. The others are averaged in, and the mean is unsound if they are the majority.", "By our own rule, a cell is partly crystallised if its cations' strongest Bragg peak is over half a perfect crystal's. Glassy ones have 0.15 to 0.4 of it, and some lie between.", "The hybrid's gaps of these glasses can miss those of real films by about 2 eV either way. Silica's is 9.9 eV against a measured 8.9 (Afanas'ev and Stesmans, 2000)."], "this_stack": {"electron_barrier_ev": 2.531, "hole_barrier_ev": 1.762, "r2scan_gap_at_one_k_point_ev": 0.027}, "mean_of_all_stacks": {"electron_barrier_ev": 1.732, "hole_barrier_ev": 2.563, "percent_with_a_gap": 60.0}, "partly_crystallised": false, "strongest_bragg_peak_of_the_cations": 0.117, "mean_atom_of_the_channel_faces": {"bonds_to_insulator_anions": 2.0, "bonds_to_insulator_cations": 0.0, "bonds_along_the_face": 0.0, "share_with_under_four_bonds": 0.062}, "largest_force_left_ev_angstrom": 0.056, "quench_ps": 15.3, "structure_from_learned_potential": {"lattice_angstrom": [[10.88, 0.0, 0.0], [0.0, 10.88, 0.0], [0.0, 0.0, 33.546]], "sites_fractional": [["Si", 0.9741, 0.9745, 0.4054], ["Si", 0.2661, 0.2721, 0.4008], ["Si", 0.9635, 0.4687, 0.4058], ["Si", 0.2608, 0.7743, 0.41], ["Si", 0.4784, 0.9792, 0.4061], ["Si", 0.7623, 0.2571, 0.3996], ["Si", 0.4716, 0.4785, 0.4058], ["Si", 0.7661, 0.7683, 0.4047], ["Si", 0.1201, 0.3809, 0.3646], ["Si", 0.3743, 0.1224, 0.3641], ["Si", 0.1226, 0.8726, 0.3657], ["Si", 0.3667, 0.628, 0.3676], ["Si", 0.6171, 0.3746, 0.3644], ["Si", 0.8759, 0.1179, 0.3626], ["Si", 0.6225, 0.8754, 0.3653], ["Si", 0.8728, 0.6234, 0.3656], ["Si", 0.0015, 0.2483, 0.3242], ["Si", 0.2456, 0.9993, 0.3245], ["Si", 0.0004, 0.7464, 0.3249], ["Si", 0.2477, 0.5043, 0.3247], ["Si", 0.4987, 0.247, 0.3237], ["Si", 0.7461, 0.9977, 0.3236], ["Si", 0.498, 0.7465, 0.3256], ["Si", 0.746, 0.5001, 0.3247], ["Si", 0.125, 0.125, 0.2838], ["Si", 0.375, 0.375, 0.2838], ["Si", 0.125, 0.625, 0.2838], ["Si", 0.375, 0.875, 0.2838], ["Si", 0.625, 0.125, 0.2838], ["Si", 0.875, 0.375, 0.2838], ["Si", 0.625, 0.625, 0.2838], ["Si", 0.875, 0.875, 0.2838], ["Si", 0.0, 0.0, 0.2432], ["Si", 0.25, 0.25, 0.2432], ["Si", 0.0, 0.5, 0.2432], ["Si", 0.25, 0.75, 0.2432], ["Si", 0.5, 0.0, 0.2432], ["Si", 0.75, 0.25, 0.2432], ["Si", 0.5, 0.5, 0.2432], ["Si", 0.75, 0.75, 0.2432], ["Si", 0.125, 0.375, 0.2027], ["Si", 0.375, 0.125, 0.2027], ["Si", 0.125, 0.875, 0.2027], ["Si", 0.375, 0.625, 0.2027], ["Si", 0.625, 0.375, 0.2027], ["Si", 0.875, 0.125, 0.2027], ["Si", 0.625, 0.875, 0.2027], ["Si", 0.875, 0.625, 0.2027], ["Si", 0.0, 0.25, 0.1622], ["Si", 0.25, 0.0, 0.1622], ["Si", 0.0, 0.75, 0.1622], ["Si", 0.25, 0.5, 0.1622], ["Si", 0.5, 0.25, 0.1622], ["Si", 0.75, 0.0, 0.1622], ["Si", 0.5, 0.75, 0.1622], ["Si", 0.75, 0.5, 0.1622], ["Si", 0.125, 0.125, 0.1216], ["Si", 0.375, 0.375, 0.1216], ["Si", 0.125, 0.625, 0.1216], ["Si", 0.375, 0.875, 0.1216], ["Si", 0.625, 0.125, 0.1216], ["Si", 0.875, 0.375, 0.1216], ["Si", 0.625, 0.625, 0.1216], ["Si", 0.875, 0.875, 0.1216], ["Si", 0.002, 0.9962, 0.0824], ["Si", 0.2506, 0.2499, 0.0801], ["Si", 0.0045, 0.4958, 0.0798], ["Si", 0.2501, 0.7463, 0.0808], ["Si", 0.4991, 0.0025, 0.0794], ["Si", 0.7473, 0.252, 0.08], ["Si", 0.5054, 0.4947, 0.0827], ["Si", 0.7515, 0.7475, 0.0827], ["Si", 0.1296, 0.3722, 0.0371], ["Si", 0.3675, 0.1231, 0.037], ["Si", 0.1197, 0.867, 0.0406], ["Si", 0.3752, 0.611, 0.0437], ["Si", 0.6017, 0.3584, 0.0384], ["Si", 0.8772, 0.1212, 0.0431], ["Si", 0.6313, 0.8728, 0.0425], ["Si", 0.8717, 0.6208, 0.0417], ["Si", 0.0159, 0.2219, 0.0015], ["Si", 0.2146, 0.0149, 1.0], ["Si", 0.9752, 0.7609, 0.0004], ["Si", 0.2782, 0.4787, 0.9971], ["Si", 0.4546, 0.2455, 0.9854], ["Si", 0.7804, 0.974, 0.0032], ["Si", 0.4935, 0.7482, 0.0085], ["Si", 0.7425, 0.4851, 0.0081], ["B", 0.3739, 0.84, 0.7938], ["B", 0.3517, 0.3384, 0.671], ["O", 0.8695, 0.8713, 0.4202], ["O", 0.7171, 0.4801, 0.5573], ["Zn", 0.2399, 0.082, 0.6836], ["Zn", 0.1377, 0.8712, 0.8446], ["B", 0.2263, 0.6961, 0.7566], ["N", 0.5815, 0.5356, 0.6162], ["N", 0.3829, 0.0497, 0.8824], ["O", 0.3828, 0.3184, 0.7577], ["O", 0.7078, 0.0636, 0.8003], ["B", 0.6386, 0.0933, 0.8344], ["B", 0.3142, 0.1393, 0.6065], ["Zn", 0.6567, 0.8284, 0.868], ["Zn", 0.0608, 0.5874, 0.8205], ["O", 0.114, 0.1184, 0.9859], ["O", 0.1854, 0.2056, 0.4352], ["N", 0.5282, 0.5308, 0.4496], ["Zn", 0.9029, 0.3195, 0.6555], ["O", 0.1349, 0.2157, 0.7039], ["O", 0.7725, 0.4748, 0.9614], ["O", 0.876, 0.8676, 0.9883], ["N", 0.8441, 0.3734, 0.7807], ["N", 0.0392, 0.4209, 0.8234], ["B", 0.7382, 0.7772, 0.6186], ["N", 0.7477, 0.6772, 0.589], ["N", 0.0212, 0.4081, 0.6912], ["N", 0.9988, 0.2004, 0.8961], ["B", 0.4405, 0.974, 0.8532], ["O", 0.8654, 0.0952, 0.7311], ["N", 0.2264, 0.0499, 0.4844], ["B", 0.556, 0.5677, 0.7993], ["Zn", 0.8948, 0.7076, 0.5596], ["Zn", 0.3922, 0.3317, 0.8956], ["N", 0.791, 0.7831, 0.8368], ["N", 0.192, 0.6518, 0.6655], ["Zn", 0.804, 0.7563, 0.6964], ["Zn", 0.3965, 0.0661, 0.4842], ["Zn", 0.6573, 0.5451, 0.6721], ["O", 0.8149, 0.5838, 0.8049], ["Zn", 0.1106, 0.744, 0.4987], ["O", 0.2791, 0.7635, 0.7902], ["O", 0.4764, 0.1632, 0.5251], ["B", 0.7411, 0.6819, 0.8156], ["Zn", 0.2394, 0.8199, 0.6353], ["O", 0.2935, 0.4685, 0.8886], ["B", 0.6027, 0.2382, 0.8657], ["O", 0.442, 0.4073, 0.6541], ["O", 0.2336, 0.3763, 0.6689], ["Zn", 0.6202, 0.935, 0.7767], ["O", 0.8996, 0.9775, 0.5742], ["B", 0.6821, 0.5666, 0.587], ["O", 0.3901, 0.8539, 0.9964], ["O", 0.3668, 0.8993, 0.8309], ["O", 0.84, 0.8761, 0.7439], ["O", 0.6227, 0.8296, 0.6237], ["Zn", 0.0958, 0.2869, 0.5914], ["B", 0.0688, 0.5199, 0.5485], ["O", 0.5394, 0.6913, 0.9659], ["N", 0.0162, 0.6999, 0.9549], ["B", 0.2622, 0.1029, 0.8726], ["B", 0.1749, 0.9761, 0.515], ["Zn", 0.3126, 0.4838, 0.7702], ["Zn", 0.4437, 0.4528, 0.4942], ["O", 0.0407, 0.0421, 0.4432], ["O", 0.562, 0.3227, 0.8901], ["N", 0.2274, 0.8588, 0.5272], ["O", 0.7349, 0.0333, 0.9611], ["O", 0.3811, 0.2303, 0.692], ["Zn", 0.7953, 0.1972, 0.7747], ["B", 0.4994, 0.7376, 0.9293], ["O", 0.2272, 0.0727, 0.6279], ["Zn", 0.4941, 0.9441, 0.6082], ["O", 0.2623, 0.227, 0.8699], ["N", 0.2201, 0.5569, 0.9568], ["Zn", 0.3812, 0.3114, 0.5441], ["O", 0.8628, 0.3601, 0.414], ["O", 0.6944, 0.689, 0.439], ["B", 0.9497, 0.5239, 0.4877], ["Zn", 0.4868, 0.6978, 0.6227], ["Zn", 0.1232, 0.3191, 0.8562], ["N", 0.3955, 0.7576, 0.6681], ["N", 0.8441, 0.8111, 0.6432], ["O", 0.269, 0.2332, 0.5825], ["O", 0.6165, 0.6826, 0.8073], ["O", 0.0625, 0.8874, 0.6433], ["B", 0.9714, 0.9405, 0.5434], ["B", 0.9061, 0.9793, 0.7366], ["O", 0.9589, 0.8306, 0.5237], ["O", 0.8887, 0.3917, 0.9075], ["B", 0.9717, 0.8013, 0.6307], ["N", 0.6442, 0.1432, 0.5729], ["N", 0.5307, 0.0414, 0.4489], ["Zn", 0.0201, 0.044, 0.621], ["O", 0.6578, 0.5978, 0.502], ["O", 0.3816, 0.3795, 0.979], ["O", 0.5449, 0.0327, 0.9303], ["O", 0.1885, 0.7262, 0.4477], ["B", 0.9409, 0.2848, 0.9222], ["N", 0.0176, 0.7602, 0.8239], ["N", 0.0218, 0.5871, 0.5182], ["O", 0.5984, 0.1991, 0.9738], ["O", 0.647, 0.6776, 0.7074], ["Zn", 0.8137, 0.1401, 0.5845], ["N", 0.1134, 0.4597, 0.5788], ["B", 0.6887, 0.318, 0.7078], ["B", 0.5999, 0.1378, 0.5329], ["B", 0.0598, 0.1069, 0.8832], ["Zn", 0.8863, 0.4506, 0.7286], ["Zn", 0.5455, 0.3175, 0.7851], ["B", 0.3421, 0.866, 0.9589], ["O", 0.2518, 0.9525, 0.9561], ["O", 0.3677, 0.3711, 0.4195], ["O", 0.6345, 0.2498, 0.7328], ["O", 0.6954, 0.1512, 0.8685], ["O", 0.3729, 0.8749, 0.4178], ["N", 0.4566, 0.8855, 0.7615], ["B", 0.3001, 0.8333, 0.5575], ["B", 0.9141, 0.7788, 0.8505], ["O", 0.8363, 0.4758, 0.4962], ["O", 0.3203, 0.6619, 0.7274], ["O", 0.4343, 0.5649, 0.7986], ["N", 0.3701, 0.8146, 0.5893], ["B", 0.6272, 0.6072, 0.4618], ["O", 0.0681, 0.0177, 0.5326], ["O", 0.5245, 0.3221, 0.5945], ["B", 0.1269, 0.3337, 0.6894], ["N", 0.9526, 0.2087, 0.6142], ["O", 0.5456, 0.1975, 0.8286], ["B", 0.5161, 0.4198, 0.6203], ["O", 0.566, 0.9746, 0.8451], ["O", 0.1661, 0.5844, 0.7684], ["O", 0.0396, 0.9786, 0.737], ["B", 0.3026, 0.6833, 0.6857], ["B", 0.9626, 0.3436, 0.8014], ["O", 0.9145, 0.6326, 0.7248], ["B", 0.1241, 0.6386, 0.9422], ["B", 0.5393, 0.1896, 0.5951], ["B", 0.9337, 0.7029, 0.9189], ["N", 0.4441, 0.1126, 0.6099], ["N", 0.7509, 0.3911, 0.6832], ["Zn", 0.1386, 0.5786, 0.6188], ["N", 0.633, 0.4629, 0.7933], ["O", 0.9408, 0.7954, 0.8919], ["Zn", 0.9565, 0.7453, 0.768], ["N", 0.1491, 0.0318, 0.8681], ["O", 0.1495, 0.6326, 0.9009], ["O", 0.4279, 0.1048, 0.747], ["B", 0.147, 0.9068, 0.7348], ["O", 0.1295, 0.784, 0.7407], ["N", 0.2591, 0.9712, 0.7277], ["B", 0.3951, 0.2203, 0.733], ["O", 0.0001, 0.5162, 0.4505], ["O", 0.9898, 0.2172, 0.7973], ["O", 0.3912, 0.1858, 0.9411], ["B", 0.1503, 0.0994, 0.4547], ["O", 0.6747, 0.1119, 0.5007], ["B", 0.6273, 0.0923, 0.9546], ["B", 0.7612, 0.4708, 0.7937], ["B", 0.3785, 0.9872, 0.744], ["Zn", 0.4957, 0.7629, 0.7156], ["Zn", 0.0649, 0.5864, 0.6977], ["B", 0.7388, 0.5176, 0.5193], ["B", 0.8407, 0.4896, 0.9273], ["B", 0.4393, 0.0911, 0.9185], ["O", 0.8587, 0.6047, 0.9115], ["Zn", 0.0359, 0.1677, 0.7464], ["O", 0.566, 0.7231, 0.8973], ["O", 0.3859, 0.801, 0.9275], ["O", 0.0151, 0.7143, 0.6041], ["O", 0.9433, 0.275, 0.963], ["B", 0.6367, 0.1085, 0.4614], ["O", 0.7072, 0.1782, 0.436], ["B", 0.2369, 0.5423, 0.9128]]}, "structure_after_r2scan": {"lattice_angstrom": [[10.88, 0.0, 0.0], [0.0, 10.88, 0.0], [0.0, 0.0, 33.546]], "sites_fractional": [["Si", 0.9767, 0.9769, 0.4066], ["Si", 0.2673, 0.2754, 0.4009], ["Si", 0.9681, 0.4717, 0.4063], ["Si", 0.2666, 0.7779, 0.4098], ["Si", 0.4834, 0.9823, 0.4065], ["Si", 0.7664, 0.2601, 0.4012], ["Si", 0.4736, 0.4811, 0.4059], ["Si", 0.7682, 0.7718, 0.4053], ["Si", 0.122, 0.3833, 0.3642], ["Si", 0.3757, 0.124, 0.3647], ["Si", 0.1239, 0.8752, 0.3655], ["Si", 0.3691, 0.6295, 0.3667], ["Si", 0.6196, 0.3753, 0.3648], ["Si", 0.8779, 0.1199, 0.363], ["Si", 0.625, 0.8771, 0.3652], ["Si", 0.874, 0.6253, 0.3662], ["Si", 0.0028, 0.2496, 0.3245], ["Si", 0.2476, 0.001, 0.3248], ["Si", 0.0014, 0.7476, 0.3252], ["Si", 0.2491, 0.5056, 0.3245], ["Si", 0.5, 0.248, 0.3242], ["Si", 0.7483, 0.9996, 0.3239], ["Si", 0.5, 0.7484, 0.3256], ["Si", 0.7476, 0.5011, 0.3252], ["Si", 0.125, 0.125, 0.2838], ["Si", 0.375, 0.375, 0.2838], ["Si", 0.125, 0.625, 0.2838], ["Si", 0.375, 0.875, 0.2838], ["Si", 0.625, 0.125, 0.2838], ["Si", 0.875, 0.375, 0.2838], ["Si", 0.625, 0.625, 0.2838], ["Si", 0.875, 0.875, 0.2838], ["Si", 0.0, 0.0, 0.2432], ["Si", 0.25, 0.25, 0.2432], ["Si", 0.0, 0.5, 0.2432], ["Si", 0.25, 0.75, 0.2432], ["Si", 0.5, 0.0, 0.2432], ["Si", 0.75, 0.25, 0.2432], ["Si", 0.5, 0.5, 0.2432], ["Si", 0.75, 0.75, 0.2432], ["Si", 0.125, 0.375, 0.2027], ["Si", 0.375, 0.125, 0.2027], ["Si", 0.125, 0.875, 0.2027], ["Si", 0.375, 0.625, 0.2027], ["Si", 0.625, 0.375, 0.2027], ["Si", 0.875, 0.125, 0.2027], ["Si", 0.625, 0.875, 0.2027], ["Si", 0.875, 0.625, 0.2027], ["Si", 0.0, 0.25, 0.1622], ["Si", 0.25, 0.0, 0.1622], ["Si", 0.0, 0.75, 0.1622], ["Si", 0.25, 0.5, 0.1622], ["Si", 0.5, 0.25, 0.1622], ["Si", 0.75, 0.0, 0.1622], ["Si", 0.5, 0.75, 0.1622], ["Si", 0.75, 0.5, 0.1622], ["Si", 0.125, 0.125, 0.1216], ["Si", 0.375, 0.375, 0.1216], ["Si", 0.125, 0.625, 0.1216], ["Si", 0.375, 0.875, 0.1216], ["Si", 0.625, 0.125, 0.1216], ["Si", 0.875, 0.375, 0.1216], ["Si", 0.625, 0.625, 0.1216], ["Si", 0.875, 0.875, 0.1216], ["Si", 0.0014, 0.9976, 0.0825], ["Si", 0.2517, 0.2497, 0.0801], ["Si", 0.0044, 0.4959, 0.0802], ["Si", 0.251, 0.7473, 0.0812], ["Si", 0.4989, 0.003, 0.0794], ["Si", 0.7469, 0.253, 0.0802], ["Si", 0.5059, 0.4953, 0.0829], ["Si", 0.7517, 0.7476, 0.0825], ["Si", 0.1311, 0.3749, 0.0378], ["Si", 0.37, 0.1249, 0.0366], ["Si", 0.1232, 0.871, 0.0413], ["Si", 0.3778, 0.6144, 0.0441], ["Si", 0.6027, 0.3603, 0.038], ["Si", 0.8773, 0.1244, 0.0431], ["Si", 0.6328, 0.8753, 0.0424], ["Si", 0.8756, 0.6231, 0.0411], ["Si", 0.0173, 0.2258, 0.0021], ["Si", 0.2157, 0.0194, 0.0006], ["Si", 0.9804, 0.7668, 0.0013], ["Si", 0.2805, 0.4825, 0.9984], ["Si", 0.4597, 0.2512, 0.9863], ["Si", 0.7825, 0.9764, 0.0036], ["Si", 0.4947, 0.7521, 0.0079], ["Si", 0.7436, 0.4887, 0.0073], ["B", 0.3928, 0.853, 0.793], ["B", 0.3692, 0.3536, 0.6693], ["O", 0.8716, 0.8748, 0.4206], ["O", 0.7378, 0.4997, 0.5571], ["Zn", 0.2592, 0.0994, 0.6831], ["Zn", 0.1423, 0.8893, 0.8451], ["B", 0.2483, 0.7085, 0.7554], ["N", 0.5997, 0.553, 0.6156], ["N", 0.3935, 0.0571, 0.8827], ["O", 0.3991, 0.3279, 0.758], ["O", 0.7277, 0.0773, 0.8031], ["B", 0.6544, 0.1032, 0.8369], ["B", 0.329, 0.153, 0.6067], ["Zn", 0.6588, 0.8227, 0.8667], ["Zn", 0.0732, 0.6028, 0.8181], ["O", 0.1149, 0.1224, 0.9868], ["O", 0.181, 0.2128, 0.4345], ["N", 0.53, 0.5397, 0.4486], ["Zn", 0.9176, 0.3339, 0.6538], ["O", 0.1492, 0.2319, 0.7013], ["O", 0.7711, 0.4774, 0.9605], ["O", 0.8786, 0.8707, 0.9891], ["N", 0.8643, 0.3846, 0.7794], ["N", 0.062, 0.4354, 0.8205], ["B", 0.7567, 0.7959, 0.6178], ["N", 0.7646, 0.696, 0.5886], ["N", 0.0397, 0.4262, 0.6882], ["N", 0.0257, 0.2309, 0.8963], ["B", 0.4548, 0.9846, 0.8535], ["O", 0.8824, 0.109, 0.7307], ["N", 0.2348, 0.0568, 0.4828], ["B", 0.5704, 0.5678, 0.8025], ["Zn", 0.912, 0.7177, 0.5581], ["Zn", 0.4025, 0.334, 0.8933], ["N", 0.8012, 0.7895, 0.8373], ["N", 0.2117, 0.6666, 0.6641], ["Zn", 0.8219, 0.7705, 0.696], ["Zn", 0.406, 0.0753, 0.4843], ["Zn", 0.6737, 0.5585, 0.672], ["O", 0.8305, 0.5956, 0.8028], ["Zn", 0.1229, 0.7538, 0.4992], ["O", 0.3032, 0.771, 0.7892], ["O", 0.4858, 0.1639, 0.5265], ["B", 0.7538, 0.6889, 0.8153], ["Zn", 0.2597, 0.8411, 0.6343], ["O", 0.2715, 0.4457, 0.8937], ["B", 0.6144, 0.2484, 0.8676], ["O", 0.4605, 0.4238, 0.6534], ["O", 0.2503, 0.3886, 0.6649], ["Zn", 0.6377, 0.9551, 0.7771], ["O", 0.9127, 0.9877, 0.5736], ["B", 0.6997, 0.5845, 0.5868], ["O", 0.3892, 0.8559, 0.9966], ["O", 0.3813, 0.9146, 0.8295], ["O", 0.8576, 0.8904, 0.7431], ["O", 0.6431, 0.8504, 0.6237], ["Zn", 0.1099, 0.3001, 0.5905], ["B", 0.0795, 0.5303, 0.5474], ["O", 0.5411, 0.698, 0.965], ["N", 0.0282, 0.7157, 0.9553], ["B", 0.2768, 0.1133, 0.8697], ["B", 0.19, 0.9843, 0.5148], ["Zn", 0.3239, 0.4892, 0.7733], ["Zn", 0.4539, 0.4631, 0.4952], ["O", 0.0444, 0.0435, 0.4439], ["O", 0.572, 0.3357, 0.8909], ["N", 0.2455, 0.8671, 0.526], ["O", 0.7367, 0.0354, 0.9617], ["O", 0.3976, 0.2479, 0.6913], ["Zn", 0.8145, 0.2088, 0.7754], ["B", 0.4962, 0.7413, 0.9283], ["O", 0.243, 0.0821, 0.6274], ["Zn", 0.519, 0.9668, 0.6067], ["O", 0.2842, 0.2337, 0.8616], ["N", 0.2238, 0.5637, 0.9585], ["Zn", 0.3926, 0.3198, 0.5431], ["O", 0.8674, 0.3633, 0.4147], ["O", 0.698, 0.6999, 0.4412], ["B", 0.9554, 0.5369, 0.4867], ["Zn", 0.5078, 0.7174, 0.6218], ["Zn", 0.1456, 0.3448, 0.8578], ["N", 0.4134, 0.775, 0.6672], ["N", 0.8641, 0.8242, 0.6427], ["O", 0.2821, 0.2437, 0.5817], ["O", 0.6275, 0.685, 0.8093], ["O", 0.0818, 0.8992, 0.6409], ["B", 0.9869, 0.9522, 0.5433], ["B", 0.9245, 0.9933, 0.7353], ["O", 0.9747, 0.8439, 0.5224], ["O", 0.9217, 0.4227, 0.9118], ["B", 0.9912, 0.8135, 0.629], ["N", 0.6555, 0.1484, 0.5739], ["N", 0.5402, 0.0437, 0.4486], ["Zn", 0.0406, 0.0584, 0.6197], ["O", 0.6515, 0.6055, 0.5029], ["O", 0.3827, 0.3841, 0.9806], ["O", 0.5415, 0.0306, 0.9343], ["O", 0.195, 0.73, 0.4475], ["B", 0.9624, 0.307, 0.9237], ["N", 0.029, 0.7751, 0.8233], ["N", 0.026, 0.5976, 0.5181], ["O", 0.6028, 0.2039, 0.9734], ["O", 0.6633, 0.6937, 0.7062], ["Zn", 0.8273, 0.1486, 0.5844], ["N", 0.1309, 0.4725, 0.5772], ["B", 0.7048, 0.3303, 0.7072], ["B", 0.6094, 0.1381, 0.5341], ["B", 0.0772, 0.1297, 0.8836], ["Zn", 0.9052, 0.4629, 0.727], ["Zn", 0.5606, 0.3241, 0.7859], ["B", 0.3417, 0.8703, 0.9589], ["O", 0.2535, 0.9589, 0.9566], ["O", 0.37, 0.374, 0.4187], ["O", 0.6517, 0.2619, 0.7323], ["O", 0.706, 0.161, 0.8722], ["O", 0.3787, 0.8771, 0.4174], ["N", 0.4762, 0.9005, 0.7611], ["B", 0.3208, 0.8488, 0.5565], ["B", 0.925, 0.7891, 0.8502], ["O", 0.837, 0.4999, 0.4926], ["O", 0.3418, 0.6753, 0.7258], ["O", 0.4484, 0.5575, 0.8044], ["N", 0.3907, 0.8368, 0.5888], ["B", 0.6272, 0.6162, 0.462], ["O", 0.0874, 0.0268, 0.5346], ["O", 0.5507, 0.3375, 0.5949], ["B", 0.1437, 0.3492, 0.6862], ["N", 0.9672, 0.22, 0.6131], ["O", 0.5612, 0.2063, 0.8303], ["B", 0.5362, 0.4359, 0.6199], ["O", 0.5813, 0.9841, 0.8465], ["O", 0.1858, 0.5971, 0.7663], ["O", 0.0578, 0.9917, 0.7346], ["B", 0.3218, 0.698, 0.6844], ["B", 0.9852, 0.356, 0.7995], ["O", 0.933, 0.6465, 0.7239], ["B", 0.1316, 0.6482, 0.9427], ["B", 0.5549, 0.206, 0.596], ["B", 0.9428, 0.7199, 0.92], ["N", 0.4586, 0.1328, 0.6119], ["N", 0.7674, 0.4054, 0.6829], ["Zn", 0.1553, 0.5909, 0.6177], ["N", 0.6517, 0.4675, 0.7944], ["O", 0.9544, 0.8064, 0.8914], ["Zn", 0.9733, 0.7606, 0.7669], ["N", 0.1593, 0.0472, 0.8684], ["O", 0.1521, 0.6313, 0.9014], ["O", 0.4503, 0.1179, 0.7448], ["B", 0.1669, 0.9209, 0.7339], ["O", 0.1512, 0.798, 0.7405], ["N", 0.2775, 0.9886, 0.7276], ["B", 0.4141, 0.2338, 0.7321], ["O", 0.0103, 0.5203, 0.4503], ["O", 0.0118, 0.2293, 0.7958], ["O", 0.3957, 0.194, 0.9414], ["B", 0.1543, 0.1041, 0.4543], ["O", 0.6825, 0.1072, 0.5019], ["B", 0.6281, 0.0938, 0.9557], ["B", 0.7797, 0.4801, 0.7927], ["B", 0.3983, 0.0016, 0.7432], ["Zn", 0.5135, 0.7796, 0.7156], ["Zn", 0.0847, 0.6036, 0.6974], ["B", 0.7441, 0.5352, 0.5186], ["B", 0.8511, 0.509, 0.9299], ["B", 0.4418, 0.0951, 0.92], ["O", 0.8564, 0.6284, 0.9173], ["Zn", 0.0547, 0.1822, 0.7446], ["O", 0.558, 0.7254, 0.8954], ["O", 0.3818, 0.8031, 0.9277], ["O", 0.0313, 0.7242, 0.6029], ["O", 0.9466, 0.2814, 0.9635], ["B", 0.645, 0.1094, 0.4626], ["O", 0.7155, 0.1854, 0.4388], ["B", 0.2297, 0.5369, 0.9152]]}, "definitions": "The barrier for holes is the channel's valence edge less the insulator's, and that for electrons is the insulator's conduction edge less the channel's. By our own rule, the glass's valence edge passes over one filled level for every 20 anions, which in oxides usually puts it 0.2 to 0.7 eV under the highest, and with nitrogen can put it further. Its conduction edge passes over up to as many empty levels that are spread over fewer than ten atoms.", "run_times": ["r²SCAN and HSE06 on the channel's crystal in our DFT code (8 atoms): 26 s on 16 vCPUs (Intel Xeon).", "melt, quench and vibrations of the glass with PET-MAD, 6 runs (145 atoms): 1,490 to 4,319 s each on 4 vCPUs (AMD EPYC, Intel Xeon).", "r²SCAN relaxation of the glass in our DFT code, 6 runs (145 atoms): 373 to 1,605 s each on 16 vCPUs (AMD EPYC, Intel Xeon).", "levels of the glass in our DFT code, once with HSE06 and twice with dielectric-dependent PBE0, 6 runs (145 atoms): 395 to 650 s each on 16 vCPUs (AMD EPYC, Intel Xeon).", "melt and quench of the insulator on the channel with PET-MAD, 10 runs (262 atoms): 1,441 to 2,461 s each on 16 vCPUs (AMD EPYC).", "r²SCAN relaxation of the stack in our DFT code, 10 runs (262 atoms): 162 to 548 s each on 16 vCPUs (AMD EPYC, Intel Xeon)."]}